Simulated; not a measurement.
{"formula": "KSrAsO4·8H2O", "space_group": "I4_1md", "property": "relaxed structure and formation energy", "method": {"name": "r²SCAN", "program": "dft", "known_error": "On oxides and halides in our tests, it missed measured formation enthalpies by 0.07 eV per atom and volumes by 1% on average. Its competing phases and elements may have used one too. Put on one zero, their energies agreed within 0.13 meV per atom in nine of ten, but about one magnetic run in fifty ended in another state."}, "notes": ["A learned potential took the relaxation's first steps, and DFT finished it. No distortion of lower symmetry was looked for, except any that an order of spins or orbitals brings, so the crystal may be unstable against one.", "The hull is built from a list of measured and predicted phases of these elements, in the same method. Most of those were relaxed by a learned potential and then loosely by DFT, which in a few left the potential's cell as it was.", "The formation energy leaves out zero-point energy, which matters with so much hydrogen.", "A label such as H1 counts that element's sites, in the structure's order.", "Our list of phases has no other structure of this formula, so none was compared.", "The gap in r²SCAN is typically 20 to 30% too narrow, by our tests."], "values": {"formation_energy_eV_per_atom": -1.34, "energy_above_hull_meV_per_atom": 0, "cohesive_energy_eV_per_atom": 3.82, "band_gap_eV": 5.12, "gap_is_direct": true, "least_direct_gap_eV": 5.12, "density_g_per_cm3": 2.29, "volume_Å3_per_atom": 9.59, "magnetic_order": "none", "dimensions_of_bonding": 3, "is_polar": true, "nearest_neighbours_Å": {"H–O": 0.98, "As–O": 1.7, "Sr–O": 2.62, "K–O": 2.77}, "neighbours": {"K": "8 O (4 at 2.77, 2 at 2.87 and 2 at 2.88 Å)", "Sr": "8 O (6 at 2.62 and 2 at 2.64 Å)", "H1, H2 and H4": "1 O at 0.98 Å, facing 1 O at 1.78 to 1.86 Å (O–H···O 170 to 174°)", "H3": "1 O at 0.99 Å, facing 1 O at 1.75 Å (O–H···O 170°)", "As": "4 O at 1.70 Å [AsO₄ tetrahedron]", "O1 and O4": "1 As at 1.70 Å", "O2, O3 and O5": "2 H at 0.98 to 0.99 Å (103 to 106° apart), 1 Sr at 2.62 to 2.64 Å and 1 K at 2.77 to 2.88 Å"}, "shortest_distances_of_other_pairs_Å": {"K–Sr": 3.76}, "lowest_mixture_of_other_formulas": [{"formula": "H2O", "space_group": "Cmc2_1", "share_of_atoms": 0.503, "formation_energy_eV_per_atom": -1.045, "structure_is_from": "the Materials Project"}, {"formula": "K3AsO4·7H2O", "space_group": "P2_1", "share_of_atoms": 0.187, "formation_energy_eV_per_atom": -1.302, "structure_is_by_analogy": true}, {"formula": "K2HAsO4·6H2O", "space_group": "Cc", "share_of_atoms": 0.168, "formation_energy_eV_per_atom": -1.257, "structure_is_from": "the Materials Project"}, {"formula": "Sr5(AsO4)3(OH)", "space_group": "P6_3", "share_of_atoms": 0.142, "formation_energy_eV_per_atom": -2.483, "structure_is_by_analogy": true}], "energy_above_that_mixture_meV_per_atom": -8}, "structure": {"cell": {"a": 7.108, "c": 23.53}, "sites": [["K", "4a", 0, 0, -0.0002], ["Sr", "4a", 0, 0, 0.1596], ["H", "16c", 0.1095, 0.3543, 0.074], ["H", "16c", 0.1099, 0.1412, 0.3465], ["H", "16c", 0.1696, 0.2289, 0.6759], ["H", "16c", 0.1743, 0.2929, 0.7385], ["As", "4a", 0, 0, 0.5828], ["O", "8b", 0, 0.1981, 0.623], ["O", "8b", 0, 0.219, 0.3375], ["O", "8b", 0, 0.2831, 0.0872], ["O", "8b", 0, 0.3013, 0.7929], ["O", "16c", 0.2313, 0.2576, 0.4559]], "relaxed_in": "r²SCAN", "before_relaxation": {"source": "a calculated one from the Materials Project", "space_group": "I4_1md", "cell": {"a": 7.191, "c": 23.65}, "sites": [["K", "4a", 0, 0, 0], ["Sr", "4a", 0, 0, 0.1607], ["H", "16c", 0.1093, 0.3575, 0.0762], ["H", "16c", 0.1101, 0.1458, 0.3447], ["H", "16c", 0.1723, 0.2239, 0.6757], ["H", "16c", 0.1761, 0.2844, 0.7391], ["As", "4a", 0, 0, 0.5827], ["O", "8b", 0, 0.2019, 0.6228], ["O", "8b", 0, 0.2231, 0.3358], ["O", "8b", 0, 0.2858, 0.0889], ["O", "8b", 0, 0.2985, 0.7929], ["O", "16c", 0.24, 0.2596, 0.4564]]}}, "notes_on_the_results": {"notes": ["The formation energy is relative to bcc K, fcc Sr (ferromagnetic in r²SCAN, unlike the real metal; the moments lower it by about 8 meV per atom), H₂ molecules, black As (not its usual form) and O₂ molecules.", "The relaxed crystal is itself among the listed phases, one from the Materials Project, and the Materials Project or the COD lists a sample in its space group.", "No moments survive from a start with parallel spins.", "The band gap is direct, at Γ."]}, "run_times": {"relaxation_and_ground_state": ["The learned potential PET-MAD, first guess at the structure, which DFT may not use (62 atoms): 27 s on 4 vCPUs (AMD EPYC).", "r²SCAN single point (62 atoms, 25 k-points, spin-polarised): 18 s on 16 vCPUs (AMD EPYC).", "r²SCAN relaxation, 2 runs (62 atoms): 22 s (64 k-points, 2 steps) and 26 s (25 k-points, 7 steps) on 16 vCPUs (AMD EPYC).", "r²SCAN single point with band energies, 2 runs (62 atoms, 25 k-points): 18 s (bands at 3 k-points) and 27 s (bands at 29 k-points) on 16 vCPUs (AMD EPYC).", "Together these used 31 vCPU-minutes."]}}